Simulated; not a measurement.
{"formula": "Zr2PdIn", "space_group": "P4/mmm", "property": "optical response and colour of a metal", "method": {"name": "r²SCAN", "program": "dft", "known_error": "In our tests on 21 metals, its reflectance near 633 nm missed the measured one by 4 percentage points in the median, but by 19 to 28 in copper, TiN and AuAl₂, and in an earlier test by 38 in VN."}, "notes": ["The spectrum is that of independent particles, without local fields or spin–orbit coupling. The free electrons' damping isn't calculated, but taken as 0.1 eV. The transitions between bands are smeared by 0.1 eV, and their lifetimes, which would smooth peaks and dips, are left out.", "A reflectance is a flat surface's at normal incidence, and the colour is that of its mirror reflection in daylight. They and ε are means over polarisations. The film is free-standing and has that mean ε, and the sunlight is AM1.5G. The sphere is far smaller than the wavelength, and a value for a range is a mean over photon energy. The dip is the lowest clear local minimum from 390 to 750 nm, and its place is only rough.", "The lowest plasmon is taken as the first energy at which ε₁ rises through zero with an ε₂ under 2, or under 5 if that zero is sharp. The strongest peak of energy loss can lie far higher. Over 8 eV ε₁ often grazes zero, so the plasmon can be many eV wide, and another zero could have counted. Its energy hasn't been tested against measurement."], "values": {"unscreened_plasma_energy_of_free_electrons_eV": 4.5, "polarisation_of_plasmon_and_onset": "none, as they are those of the mean ε", "lowest_plasmon_eV": 12.98, "interband_onset_eV": null, "reflectance_percent": {"450 nm": 44, "550 nm": 47, "633 nm": 51, "650 nm": 52}, "permittivity_at_633_nm": {"ε1": -1.3, "ε2": 16}, "dip_in_reflectance": {"wavelength_nm": 400, "reflectance_percent": 41}, "interband_ε2": {"0.5 eV": 72, "0.75 eV": 42, "1 eV": 31, "1.25 eV": 24, "1.5 eV": 20, "2 eV": 15, "3 eV": 12, "5 eV": 12}, "plasmonic_quality_−ε1/ε2_at_633_nm": 0.08, "colour_CIELAB": {"L*": 75, "a*": 1, "b*": 4, "C*": 4}, "sunlight_absorbed_by_an_opaque_piece_percent": 43, "daylight_through_a_10_nm_film_percent": 30, "width_of_hyperbolic_range_eV": 0.0, "absorption_of_a_small_sphere_in_water_um2_per_um3": {"400 to 700 nm": 17, "700 to 1350 nm": 6.5}, "mean_interband_ε2_from_800_to_2500_nm": 35}, "structure": {"cell": {"a": 3.119, "c": 8.25}, "sites": [["Zr", "2g", 0, 0, 0.2285], ["Pd", "1c", 0.5, 0.5, 0], ["In", "1d", 0.5, 0.5, 0.5]], "relaxed_in": "r²SCAN", "starting_structure": "a calculated one from the Alexandria database"}, "ground_state": {"method": "r²SCAN", "program": "dft", "energy_above_hull_meV_per_atom": 80, "magnetic_order": "none"}, "notes_on_the_results": {"notes": ["The mean ε₁ first rises through zero at 2.12 eV, but with an ε₂ of 14 that is too damped to count as a plasmon. The lowest zero that is sharp, or has little loss, is the plasmon at 12.98 eV.", "The mean ε₂ of the transitions between bands is already over 1 at 0.3 eV, the lowest energy that is looked at, so no onset is given. A clear window, in which it stays under 1 just above the plasmon, is looked for only where the plasmon lies under 5 eV.", "At 633 nm, by axis, ε is −2.7 + 16i across c and 1.5 + 15i along c. Depending on the polarisation, it reflects 54% across c and 47% along c, a contrast of 6 points by the unrounded values.", "The absorption of a small sphere of it in water has no strong, clear peak between 0.5 and 5 eV, but rises to 41 μm² per μm³ by 5 eV. The sphere's plasmon needs ε₁ near −3.5 and a small ε₂.", "From 3.74 eV to 4.69 eV, ε₁ is negative for one polarisation and positive for another, and that is the widest of several such stretches. But to count as hyperbolic it has to be larger in size than ε₂ in both, and no such range is 0.05 eV wide. Within that stretch it comes nearest at 4.04 eV, where ε is −2.8 + 13i across c and 3.2 + 9.0i along c."]}, "run_times": {"this_property": ["r²SCAN single point with independent-particle optics (4 atoms, 726 k-points, 363-point k-mesh for the optics, 67 bands, k·p interpolation between the k-points): 30 s on 4 vCPUs (AMD EPYC)."]}}